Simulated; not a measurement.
{"formula": "V2O5", "space_group": "C2/m", "property": "point defect", "of": {"defect": "N on O's site", "site": ["O", "4i", 0.3186, 0, 0.9988]}, "method": {"name": "r²SCAN+rVV10 supercell at one k-point, searched from several starting structures in PBEsol, relaxed in VASP, given its energies by single points in our DFT code, corrected for its size, and set against HSE06's band edges", "program": "VASP 6.6.1 for the supercells' structures, with our DFT code for their energies, our DFT code for the band edges and the permittivity, and pydefect 0.10.1 for the correction", "known_error": "Twenty-four acceptors' levels were 0.26 eV from measured ones on average, and mostly too deep; formation energies were 0.5 eV off for Schottky and Frenkel pairs, nearly all in halides, and a like calculation of neutral oxygen vacancies was 0.8 eV off. All those tests but the oxygen vacancies' had VASP's energies for the supercells, and not our DFT code's. The cells weren't relaxed again in our DFT code, which would usually change the energies only slightly."}, "notes": ["Charges from +3 to −1 were calculated, in a supercell of 70 atoms whose images lie 10.4 Å apart. There, at one mean-value k-point, away from Γ, VASP relaxed 15 defect structures with PBEsol, and then, with r²SCAN+rVV10, the best at each charge that the defect held. A relaxation stops, often at its first step in the second functional, once it is predicted to gain under 4 meV more in the first or 8 meV in the second, and that gain is counted. One that runs out of steps may have up to 50 meV left. The size correction (after Kumagai and Oba) uses a static permittivity of 5 to 25 by axis. Of three sites it is on the one that is lowest at a charge of −1, by 0.26 and 0.41 eV in PBEsol. Its other charges were started only there, and on another site its levels may differ.", "No charge more positive than +3 was calculated, though it may reach one, so a level may be missing, and the formation energy too high. Only the nearest neighbours are listed, so longer bonds may be left out. In such a compound of V, HSE06's gap may be too wide as well as too narrow, and the levels' depths err with it. The edges' error also passes into the formation energies of charged states, and of those with a shallow or localised carrier.", "The remaining notes are on the crystal's structure and ground state.", "The gap in r²SCAN+rVV10 is typically 20 to 30% too narrow, by our tests."], "caution": "Some of these results are doubtful; see the notes after them.", "structure": {"cell": {"a": 11.509, "b": 3.539, "c": 4.241, "beta": 90.38}, "sites": [["V", "4i", 0.1483, 0, 0.1091], ["O", "2a", 0, 0, 0], ["O", "4i", 0.1467, 0, 0.4811], ["O", "4i", 0.3186, 0, 0.9988]], "relaxed_in": "r²SCAN+rVV10", "starting_structure": "a calculated one from the Materials Project"}, "values": {"host_band_gap_eV": 3.14, "stable_charges": null, "transition_levels": [{"charges": "+3/+2", "above_valence_band_eV": null, "below_conduction_band_eV": null}, {"charges": "+2/+1", "above_valence_band_eV": null, "below_conduction_band_eV": null}], "formation_energy_with_fermi_level_at_valence_band_top_eV": {"+3": null, "+2": 0.36, "+1": null}, "formation_energy_with_fermi_level_in_mid_gap_eV": null, "growth_for_these_energies": {"chemical_potentials_from_elements_at_0_K_eV": {"N": -1.03, "O": -1.07}, "in_equilibrium_with": ["N₂ gas at 1000 K and 1 bar", "solid V₃O₇ from the Materials Project"]}, "unpaired_electrons": {"+3": null, "+2": 1}}, "ground_state": {"method": "r²SCAN+rVV10", "program": "our DFT code", "energy_above_hull_meV_per_atom": 15, "magnetic_order": "none"}, "notes_on_the_results": {"notes": ["Aligned by the mean electrostatic potential, HSE06's valence-band top lies 0.67 eV below r²SCAN+rVV10's, and its conduction-band bottom 0.59 eV above r²SCAN+rVV10's, whose gap is 1.87 eV with the supercell's settings. Unless it is said below, a deep level stays put while those edges move, so its depth changes by that edge's shift.", "The formation energies and levels are from single points in our DFT code with r²SCAN+rVV10, at the same k-point, on the structures that VASP relaxed: the perfect cell's and the defect's at charges of +3, +2, +1, 0 and −1. The elements' energies are our DFT code's too, as the chemical potentials are. The structures, the spins, the orbitals that decide which states count and the relaxation that follows a capture are VASP's. So are r²SCAN's own gap and band edges above.", "The level (+2/+1) isn't given: a further electron may well be held like the one before it, but this method can't show how deeply. Whatever that state's energy, the charges +2 and 0 cross 2.12 eV above the valence-band top and 1.02 eV below the conduction-band bottom.", "At a charge of −1, it has 3 V at 1.83 to 1.96 Å, where O had 3 V at 1.87 to 2.02 Å. At a charge of +2, with one unpaired electron and 67% of the atoms' spin on one O and one N, it has 1 O at 1.27 Å and 2 V at 1.93 to 2.01 Å, where O had 3 V at 1.87 to 2.02 Å (of which 1 V is now 2.65 Å away), and lies 0.6 Å off the site, and one O atom has moved 1.0 Å towards the defect's site. At a charge of +3, it has 1 O at 1.19 Å, where O had 3 V at 1.87 to 2.02 Å (of which 3 V are now 2.07 to 2.96 Å away), and lies 0.9 Å off the site, and one V atom has moved 1.1 Å off its site.", "By these energies the crystal can't form from O₂ at 1000 K and 1 bar (−1.10 eV for O), so the growth that needs the least of that gas is taken, whether or not it is the best.", "The following capture's numbers are only for information, and aren't settled, since the energy of one of its two charges isn't. At a charge of −1 the defect can capture a hole from the valence-band top, which frees 1.80 eV. The atoms then move, by 1.7 amu^½ Å in mass-weighted distance, and give 0.70 eV to phonons, so the emission peaks at 1.10 eV. Of that relaxation, 0.23 eV is the correction for the cell's size, mostly for the ions' polarisation beyond it. The motion and its forces are only those within the cell. By the forces that set off that motion, the phonons' mean energy is 67 meV, and so the Huang–Rhys factor is 11. That makes the band 0.51 eV wide at half its height in the cold, and 0.55 eV at 300 K. The two states' parabolas cross 0.43 eV up, which is the classical barrier to capture without light. Any error in HSE06's gap passes into these energies. This capture is at the level (0/−1), 1.80 eV above the valence-band top and 1.33 eV below the conduction-band bottom. That isn't among the levels above, since the state at a charge of 0 misses being stable by 0.21 eV where it comes nearest. In that state, with one unpaired electron and 51% of the atoms' spin on one N, it has 3 V at 1.91 to 2.04 Å, where O had 3 V at 1.87 to 2.02 Å.", "These further numbers aren't settled. By r²SCAN+rVV10's own states, at +3, +2, +1, 0 and −1, (+2/−1) lies 1.12 eV below the conduction-band bottom, and (+2/+1) lies 0.35 eV inside the conduction band.", "Whether a charge more negative than +1 is stable isn't known, since that turns on an energy that this method can't give.", "These numbers aren't settled, and are only for information. With the Fermi level at the valence-band top, the formation energy came out at 3.25 eV or less at a charge of +1, 4.60 eV at 0 and 6.40 eV at −1. A bound isn't a run's energy, but that of the next charge with a weakly bound carrier added. Counted from the valence-band top, the runs put the level (+2/−1) at 2.02 eV.", "With the Fermi level near enough to the valence-band top its energy is below zero, so it would form until it had pushed the Fermi level back.", "With two or more holes, this defect may have a lower structure than the search found, since the atoms around it can then bond or move in more ways than were tried. So the values that this is likeliest to change aren't given, and the others are for the structures that were found.", "The remaining notes are on the crystal's structure and ground state.", "The crystal's relaxation began in space group P-1 with 14 atoms in the primitive cell, and ended within 0.03 Å of the higher symmetry of space group C2/m.", "The crystal lies 15 meV per atom above another structure of this formula, one from our own calculations in space group P4/n."]}, "run_times": {"this_property": ["Our DFT code, r²SCAN single point, 2 runs (7 atoms): 4 s (120 k-points) and 8 s (480 k-points) on 4 vCPUs (AMD EPYC).", "Our DFT code, r²SCAN single point with band energies, 3 runs (7 atoms): from 4 s (192 k-points, bands at 4 k-points) to 7 s (120 k-points, bands at 165 k-points) on 4 vCPUs, summing to 16 s.", "Our DFT code, HSE06 single point with band energies (7 atoms, 120 k-points, bands at 3 k-points): 30 s on 16 vCPUs (AMD EPYC).", "Our DFT code, r²SCAN DFPT Γ-point phonons, permittivity and Born charges with their ground state (7 atoms, 200 k-points, further k-points of its own for the field's response): 40 s on 4 vCPUs (Intel Xeon 6975P-C).", "pydefect, finite-size charge corrections, 17 runs: 2 to 3 s each on 4 vCPUs, summing to 37 s.", "Our DFT code, r²SCAN+rVV10 single point, 6 runs (70 atoms, 1 k-point): from 51 s (charged cell) to 95 s (spin-polarised) on 4 vCPUs (Intel Xeon), summing to 6.8 min.", "Our DFT code, r²SCAN+rVV10 single point with band energies (7 atoms, 192 k-points, bands at 4 k-points): 4 s on 4 vCPUs (Intel Xeon).", "Its runs, timed or not, include those on the perfect crystal, and any on an element, but not those behind its hull of competing phases."]}}